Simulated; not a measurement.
{"formula": "Na5TlO4", "space_group": "Pbca", "property": "refractive index and optical absorption", "method": {"name": "r²SCAN by independent particles, moved to HSE06's gap, without excitons, local fields, phonons or spin–orbit coupling", "program": "dft", "known_error": "In our tests on 54 crystals with direct gaps over 1.2 eV, it missed the refractive index measured below the gap by 3% on average, while Abbe numbers were about a quarter too high, and absorption near the edge was often only half the measured."}, "notes": ["The onsets share the error of HSE06's gap. In our tests on 150 semiconductors to which it gave 1 to 4 eV, HSE06 missed the measured gap by 0.3 eV on average, and was up to about 1 eV too narrow in ionic ones.", "The remaining notes are on the crystal's structure and ground state.", "The gap in r²SCAN is typically 20 to 30% too narrow, by our tests."], "caution": "The crystal's structure or ground state is in some doubt; see the notes after the results.", "structure": {"cell": {"a": 10.7, "b": 10.757, "c": 10.726}, "sites": [["Na", "8c", 0.1021, 0.1507, 0.1235], ["Na", "8c", 0.1045, 0.6602, 0.8822], ["Na", "8c", 0.1266, 0.6189, 0.1505], ["Na", "8c", 0.1453, 0.1087, 0.3897], ["Na", "8c", 0.1621, 0.6167, 0.6086], ["Tl", "8c", 0.117, 0.1138, 0.8496], ["O", "8c", 0.0005, 0.2442, 0.96], ["O", "8c", 0.0194, 0.5062, 0.7498], ["O", "8c", 0.2393, 0.2453, 0.753], ["O", "8c", 0.2442, 0.0416, 0.9918]], "relaxed_in": "r²SCAN", "starting_structure": "a calculated one from the Materials Project"}, "values": {"refractive_index_at_long_wavelengths": 1.82, "electronic_permittivity": 3.3, "refractive_index_at_589_nm": 1.96, "refractive_index_at_589_nm_by_polarisation": {"along a": 1.97, "along b": 1.94, "along c": 1.95}, "birefringence_at_long_wavelengths": 0.035, "birefringence_at_589_nm": 0.03, "abbe_number": null, "onset_of_direct_absorption_at_1_per_μm_eV": 2.56, "onset_above_band_gap_eV": 0.01, "onset_of_direct_absorption_at_10_per_μm_eV": 2.98, "direct_absorption_at_589_nm_per_μm": 0, "efficiency_of_an_ideal_solar_cell_0.5_μm_thick_by_direct_absorption_percent": 11.2}, "ground_state": {"method": "r²SCAN", "program": "dft", "energy_above_hull_meV_per_atom": 0, "magnetic_order": "none"}, "notes_on_the_results": {"notes": ["Every transition is moved up by 0.95 eV, which makes the least direct gap 2.55 eV, as in HSE06. That is also its band gap.", "The transition across r²SCAN's least direct gap, at Γ, is allowed: its Kane energy 2|p|²/m is 1.85 eV, as a mean over polarisations (0.00 along a, 2.7 along b and 2.8 along c). That is summed over the 2 transitions within about 0.03 eV of the lowest.", "The polarisations' onsets lie close together: their spread, from where one reaches 1 per μm to where all do, is 0.04 eV.", "Up to 10 eV, the mean ε₂, smoothed by 0.1 eV, has peaks of 3.6 at 4.4 eV, 2.1 at 6.2 eV and 2.5 at 8.1 eV.", "The mean index rises by 0.2652 from 656 to 486 nm, for an Abbe number of 3.6, which doesn't count, since the crystal absorbs at or near those wavelengths.", "Sunlight (AM1.5G) offers 5.6 mA/cm² above the band gap of 2.55 eV, of which a film 500 nm thick on a mirror, with no reflection at its front, absorbs 5.4. With only the radiative loss of a perfect absorber with that gap, a film's efficiency would be 11.2%.", "The remaining notes are on the crystal's structure and ground state.", "Learned potentials relaxed some other structures of this formula and put them higher, and DFT didn't calculate them, so one may still be lower."]}, "run_times": {"this_property": ["HSE06 single point with band energies (80 atoms, 4 k-points, bands at 4 k-points): 86 s on 32 vCPUs (Intel Xeon).", "r²SCAN single point with independent-particle optics (80 atoms, 3×3×3 k-mesh, 582 bands, k·p interpolation between the k-points): 3.5 min on 16 vCPUs (Intel Xeon).", "r²SCAN single point with independent-particle optics (80 atoms, 3×3×3 k-mesh, 1 k-point for the optics, 115 empty bands): 90 s on 16 vCPUs (Intel Xeon).", "Together these used 2.1 vCPU-hours."]}}